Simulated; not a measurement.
{"formula": "Rh6Ga5", "space_group": "Immm", "property": "plasma frequency and Fermi velocity", "method": {"name": "r²SCAN", "program": "The DFT code and BoltzTraP2 26.3.1", "known_error": "In our tests on 28 metals, its plasma frequencies missed the measured ones by 13% in the median and were mostly too high, most of all in the magnets Fe and FeSn, at 1.7 and 2.6 times the measured."}, "notes": ["BoltzTraP2 interpolated the bands from 1513 irreducible k-points. The sums over the Fermi surface are at 300 K, without spin–orbit coupling. The plasma frequency is Drude's, unscreened. All electrons are taken to have one mean free path λ, which isn't calculated. Correlations that make electrons heavier are left out."], "structure": {"cell": {"a": 4.184, "b": 5.918, "c": 12.565}, "sites": [["Rh", "4g", 0, 0.2498, 0], ["Rh", "8l", 0, 0.25, 0.3325], ["Ga", "2b", 0, 0.5, 0.5], ["Ga", "4i", 0, 0, 0.1663], ["Ga", "4j", 0.5, 0, 0.339]], "relaxed_in": "r²SCAN", "starting_structure": "a calculated one from the Alexandria database"}, "values": {"plasma_frequency_eV": 5.39, "rms_fermi_velocity_1e5_m_per_s": 7.35, "resistivity_times_mean_free_path_1e-16_ohm_m2": 12.9, "lowest_plasma_frequency_eV": 5.17, "highest_plasma_frequency_eV": 5.53, "resistivity_times_mean_free_path_along_best_axis_1e-16_ohm_m2": 12.1, "resistivity_times_mean_free_path_along_worst_axis_1e-16_ohm_m2": 14.1}, "ground_state": {"method": "r²SCAN", "program": "dft", "energy_above_hull_meV_per_atom": 8, "magnetic_order": "none"}, "notes_on_the_results": {"notes": ["The plasma frequency is 5.53 eV along b, 5.47 along a and 5.17 along c, with a root mean square of 5.39. On their own k-mesh, these sums have 0.29 states per eV and atom at the Fermi level.", "The resistivity times λ is 12.1 × 10⁻¹⁶ Ω m² along b, 12.7 along a and 14.1 along c, with a harmonic mean of 12.9."]}, "run_times": {"this_property": ["r²SCAN single point with band energies, 8 runs (11 atoms, 320 k-points): from 10 s (bands at 93 k-points) to 20 s (bands at 320 k-points) on 16 vCPUs (AMD EPYC), summing to 2.2 min.", "BoltzTraP2, band interpolation and Boltzmann transport, 4 runs (11 atoms, 6 bands): from 10 s (221 irreducible k-points) to 24 s (1,513 irreducible k-points) on 4 vCPUs (AMD EPYC), summing to 58 s.", "Together these used 39 vCPU-minutes."]}}